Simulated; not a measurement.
{"formula": "NiP2TeO8", "space_group": "P-1", "property": "magnetic ground state among collinear orders", "method": {"name": "r²SCAN+U (U = 2.4 eV on Ni)", "program": "dft", "known_error": "On oxides and halides with a U in our tests, it told rightly whether a magnet has a net moment or is an antiferromagnet in 158 of 184, missed measured ordered moments by 0.3 μB on average, and gave an order to 10 of 11 that really have none. Its competing phases and elements may have used any of our builds. Put on one zero, their energies agreed within 0.13 meV per atom in nine of ten, but about one magnetic run in fifty ended in another state."}, "notes": ["The moments are spins alone, and a site's is that within a sphere whose radius is about 0.4 of its atom's shortest bond.", "A label such as O3 counts that element's sites, in the structure's order.", "The values with spin–orbit coupling rest on a further run, with no atom moved and the spins started along c. All the others leave it out.", "In our tests on oxides of divalent Mn or Ni, the gap in r²SCAN with a U was mostly too narrow, by up to 1.8 eV."], "caution": "Some of these results are doubtful; see the notes after them.", "values": {"magnetic_order": "antiferromagnetic", "kind_of_order_is_decided_in_this_method": false, "net_moment_μB_per_formula_unit": 0.0, "site_moments_μB": {"Ni": [1.68, -1.68], "O3": [0.04, -0.04], "O4": [0.03, -0.03]}, "with_spin_orbit": {"sizes_of_spin_moments_μB": {"Ni": 1.68}}, "without_it_on_the_same_k_points": {"sizes_of_spin_moments_μB": {"Ni": 1.68}}, "list_of_orders": [{"order": "spins opposed in none of the Ni–Ni pairs at 4.86 Å, all at 5.08 Å, none at 6.12 Å and none at 6.15 Å", "energy_meV_per_magnetic_atom": -0.4}, {"order": "spins opposed in none of the Ni–Ni pairs at 4.86 Å, all at 5.08 Å, all at 6.12 Å and none at 6.15 Å", "energy_meV_per_magnetic_atom": -0.4}, {"order": "spins opposed in none of the Ni–Ni pairs at 4.86 Å, none at 5.08 Å, none at 6.12 Å and all at 6.15 Å", "energy_meV_per_magnetic_atom": -0.3}, {"order": "spins opposed in none of the Ni–Ni pairs at 4.86 Å, none at 5.08 Å, all at 6.12 Å and all at 6.15 Å", "energy_meV_per_magnetic_atom": -0.3}, {"order": "spins opposed in all of the Ni–Ni pairs at 4.86 Å, all at 5.08 Å, all at 6.12 Å and none at 6.15 Å", "energy_meV_per_magnetic_atom": -0.2}, {"order": "the ground state's order (spins opposed in none of the Ni–Ni pairs at 4.86 Å, all at 5.08 Å, all at 6.12 Å and all at 6.15 Å)", "energy_meV_per_magnetic_atom": -0.2}, {"order": "parallel spins", "energy_meV_per_magnetic_atom": 0}]}, "structure": {"cell": {"a": 4.858, "b": 6.917, "c": 9.611, "alpha": 88.35, "beta": 84.17, "gamma": 87.68}, "sites": [["Ni", "2i", 0.0946, 0.1939, 0.2727], ["P", "2i", 0.1275, 0.7611, 0.4025], ["P", "2i", 0.3448, 0.7249, 0.9099], ["Te", "2i", 0.4042, 0.2753, 0.8026], ["O", "2i", 0.1424, 0.7652, 0.5568], ["O", "2i", 0.1681, 0.2753, 0.6305], ["O", "2i", 0.185, 0.8903, 0.8454], ["O", "2i", 0.2611, 0.9359, 0.3193], ["O", "2i", 0.2461, 0.5386, 0.8391], ["O", "2i", 0.2685, 0.6992, 0.0704], ["O", "2i", 0.333, 0.5948, 0.3347], ["O", "2i", 0.3436, 0.2595, 0.1106]], "relaxed_in": "r²SCAN+U (U = 2.4 eV on Ni)", "starting_structure": "a calculated one from the Alexandria database"}, "ground_state": {"method": "r²SCAN+U", "program": "dft", "energy_above_hull_meV_per_atom": 57}, "notes_on_the_results": {"notes": ["By their coarse meshes of k-points, the list's energies can be several meV off.", "The lowest orders that were compared lie within 1 meV per magnetic atom of each other, so in this method the crystal would order only below about 10 K, if at all, unless other pairs of spins couple more strongly.", "The magnetic order is undecided, since the lowest states are too close to rank with confidence. One of them has a net moment of 2.0 μB per formula unit, and the values are for another. Spins are parallel out to 4.86 Å, and opposed in all of the Ni–Ni pairs at 5.08 Å and in all at 6.12 Å. The spins form alternating (001) layers, 4.3 to 5.2 Å apart.", "This is the lowest state found from 17 collinear starts. The list's distances and energies, per Ni, are from rougher runs with fewer k-points, on the structure relaxed from parallel spins. With the full k-points, and relaxed only where that promised a gain, this state lies 0.2 meV per Ni below parallel spins. Relaxing this order promised next to no gain, so its structure is the one to which the parallel start relaxed. The order that is lowest in the list has no final run to set against this one, so the pattern of the opposed spins is in doubt. In the rougher runs, an opposed order at −0.4 meV per Ni has a gap in r²SCAN+U that is 0.08 eV wider than parallel spins'. The list leaves out further states, from −0.2 up.", "The electrons with a U may settle in several states, and this is the lowest that a search found in this cell."]}}